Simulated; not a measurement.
{"formula": "VNiIr2", "space_group": "P4/mmm", "property": "optical response and colour of a metal", "method": {"name": "r²SCAN", "program": "dft", "known_error": "In our tests on 21 metals, its reflectance near 633 nm missed the measured one by 4 percentage points in the median, but by 19 to 28 in copper, TiN and AuAl₂, and in an earlier test by 38 in VN."}, "notes": ["The spectrum is that of independent particles, without local fields or spin–orbit coupling. The free electrons' damping isn't calculated, but taken as 0.1 eV. The transitions between bands are smeared by 0.1 eV, and their lifetimes, which would smooth peaks and dips, are left out.", "A reflectance is a flat surface's at normal incidence, and the colour is that of its mirror reflection in daylight. They and ε are means over polarisations. The film is free-standing and has that mean ε, and the sunlight is AM1.5G. The sphere is far smaller than the wavelength, and a value for a range is a mean over photon energy.", "These are the figures of the magnetic order that is given, and can change much with that order. The plasma energy and colour can be far off if the moments are false.", "The lowest plasmon is taken as the first energy at which ε₁ rises through zero with an ε₂ under 2, or under 5 if that zero is sharp."], "caution": "The crystal's structure or ground state is in some doubt; see the notes after the results.", "structure": {"cell": {"a": 3.81, "c": 3.569}, "sites": [["V", "1a", 0, 0, 0], ["Ni", "1c", 0.5, 0.5, 0], ["Ir", "2e", 0, 0.5, 0.5]], "relaxed_in": "r²SCAN", "starting_structure": "a calculated one from the Alexandria database"}, "values": {"unscreened_plasma_energy_of_free_electrons_eV": 4.92, "least_unscreened_plasma_energy_over_polarisations_eV": 4.69, "polarisation_of_plasmon_and_onset": "none, as they are those of the mean ε", "lowest_plasmon_eV": null, "interband_onset_eV": null, "reflectance_percent": {"450 nm": 68, "550 nm": 71, "633 nm": 69, "650 nm": 69}, "permittivity_at_633_nm": {"ε1": -4.4, "ε2": 54}, "interband_ε2": {"0.5 eV": 51, "0.75 eV": 62, "1 eV": 63, "1.25 eV": 55, "1.5 eV": 60, "2 eV": 53, "3 eV": 28, "5 eV": 7.5}, "plasmonic_quality_−ε1/ε2_at_633_nm": 0.08, "colour_CIELAB": {"L*": 87, "a*": -1, "b*": 2, "C*": 2}, "sunlight_absorbed_by_an_opaque_piece_percent": 31, "daylight_through_a_10_nm_film_percent": 7, "width_of_hyperbolic_range_eV": 0.0, "absorption_of_a_small_sphere_in_water_um2_per_um3": {"400 to 700 nm": 6.7, "700 to 1350 nm": 2.3}, "mean_interband_ε2_from_800_to_2500_nm": 59}, "ground_state": {"method": "r²SCAN", "program": "dft", "energy_above_hull_meV_per_atom": 38, "magnetic_order": "ferrimagnetic", "kind_of_order_is_decided_in_this_method": false}, "notes_on_the_results": {"notes": ["The free electrons' plasma energy is 4.92 eV (5.0 across c and 4.7 along c). The mean ε₁ first rises through zero at 0.60 eV, but with an ε₂ of 63 that is too damped to count as a plasmon. The mean ε has no plasmon up to 24 eV.", "Up to 8 eV, the mean ε₂ of the transitions between bands has a local peak of 65 at 0.9 eV. It is already over 1 at 0.3 eV, the lowest energy that is looked at, so no onset is given.", "At 633 nm, depending on the polarisation, it reflects 69% across c and 71% along c, a contrast of 2 points.", "The absorption of a small sphere of it in water has no strong, clear peak between 0.5 and 5 eV, but rises to 58 μm² per μm³ by 5 eV. The sphere's plasmon needs ε₁ near −3.5 and a small ε₂.", "From 1.63 eV to 1.90 eV, ε₁ is negative for one polarisation and positive for another. But to count as hyperbolic it has to be larger in size than ε₂ in both, and no such range is 0.05 eV wide. Within that stretch it comes nearest at 1.80 eV, where ε is 5.9 + 58i across c and −6.0 + 58i along c.", "The remaining notes are on the crystal's structure and ground state.", "Another structure of this formula, one built by analogy with a form of VCo₂Ni, in space group R-3m, lies 24 meV per atom below the crystal.", "The magnetic order is undecided, since the lowest states are too close to rank with confidence. DFT often gives a metal weak moments that the real one lacks, so this one's may not be real."]}, "run_times": {"this_property": ["r²SCAN single point with independent-particle optics (4 atoms, 4,056 k-points, 2,028-point k-mesh for the optics, 74 bands, k·p interpolation between the k-points, spin-polarised): 2.3 min on 4 vCPUs (Intel Xeon)."]}}